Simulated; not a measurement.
{"formula": "Ca2Bi2Se5", "space_group": "P-3m1", "property": "point defect", "of": {"defect": "Ca vacancy"}, "method": {"name": "r²SCAN+rVV10 supercell at one k-point, searched from several starting structures in PBEsol, corrected for its size, and set against HSE06's band edges", "program": "VASP 6.6.1, with our DFT code for the band edges and the permittivity, and pydefect 0.10.1 for the correction"}, "notes": ["Charges from +2 to −2 were calculated, in a supercell of 63 atoms whose images lie 11.0 Å apart. There, at one mean-value k-point, away from Γ, VASP relaxed 22 defect structures with PBEsol, and then, with r²SCAN+rVV10, the best at each charge that the defect held. A relaxation stops, often at its first step in the second functional, once it is predicted to gain under 4 meV more in the first or 8 meV in the second, and that gain is counted. One that runs out of steps may have up to 50 meV left. The size correction (after Kumagai and Oba) uses a static permittivity of 12 to 37 by axis.", "At a charge of 0 or above, the vacancy's holes can bond the anions around it in many ways. So further starting structures brought those anions together, or moved one towards the empty site. The most promising new structures, if any, were also relaxed in r²SCAN+rVV10, and count where it finds them clearly lower. A still lower one isn't ruled out.", "The remaining notes are on the crystal's structure and ground state.", "The ground state's two gaps alone don't show whether spin–orbit coupling has inverted the bands.", "Without spin–orbit coupling, the gap in r²SCAN+rVV10 of a compound of Pb, Bi or Po can be far wider than the real one, as it is in PbTe and Bi₂Te₃.", "With spin–orbit coupling a gap in r²SCAN+rVV10 is usually too narrow, unless the bands are inverted, so it needn't be nearer the real one than the gap without."], "caution": "Some of these results are doubtful; see the notes after them.", "values": {"host_band_gap_eV": 1.44, "stable_charges": [0, -1, -2], "transition_levels": [{"charges": "0/-1", "above_valence_band_eV": 0.01, "below_conduction_band_eV": 1.43, "kind": "shallow acceptor"}, {"charges": "-1/-2", "above_valence_band_eV": 0.05, "below_conduction_band_eV": 1.39, "kind": "shallow acceptor"}], "formation_energy_with_fermi_level_at_valence_band_top_eV": {"0": 1.3, "-1": 1.31, "-2": 1.36}, "formation_energy_with_fermi_level_in_mid_gap_eV": -0.08, "growth_for_these_energies": {"favours_the_defect": "most", "chemical_potentials_from_elements_at_0_K_eV": {"Ca": -4.67}, "in_equilibrium_with": ["the phases into which the crystal would decompose, in its place", "elemental Se", "solid CaSe from the Materials Project"]}, "opposite_growth": {"chemical_potentials_from_elements_at_0_K_eV": {"Ca": -3.94}, "in_equilibrium_with": ["the phases into which the crystal would decompose, in its place", "elemental Bi", "solid Bi₂Se₃ from the Materials Project", "solid CaSe from the Materials Project"], "adds_to_formation_energy_eV": 0.73}}, "structure": {"cell": {"a": 4.163, "c": 16.638}, "sites": [["Ca", "2d", "1/3", "2/3", 0.1027], ["Bi", "2c", 0, 0, 0.3227], ["Se", "1a", 0, 0, 0], ["Se", "2d", "1/3", "2/3", 0.4147], ["Se", "2d", "1/3", "2/3", 0.7955]], "relaxed_in": "r²SCAN+rVV10", "starting_structure": "a calculated one, made by putting other elements into a structure from the Materials Project or the Crystallography Open Database and relaxing it with the learned potential PET-OMat"}, "ground_state": {"method": "r²SCAN+rVV10", "program": "our DFT code", "energy_above_hull_meV_per_atom": 15, "magnetic_order": "none"}, "notes_on_the_results": {"notes": ["Aligned by the mean electrostatic potential, HSE06's valence-band top lies 0.20 eV below r²SCAN+rVV10's, and its conduction-band bottom 0.05 eV above r²SCAN+rVV10's, whose gap is 1.19 eV with the supercell's settings. These values leave out spin–orbit coupling, which narrows the ground state's gap by 0.69 eV. Unless it is said below, a deep level stays put while those edges move, so its depth changes by that edge's shift.", "The level (0/−1) is shallow: no deeper state of its hole was found by a search that began in PBEsol, and a hydrogen-like model with a calculated band mass of 0.59 free-electron masses binds it by roughly 0.013 eV. The level (−1/−2) is shallow: no deeper state of its hole was found by a search that began in PBEsol, and a hydrogen-like model with a calculated band mass of 0.59 free-electron masses binds it by roughly 0.05 eV.", "At a charge of −2, its 6 nearest Se (at first 2.94 Å away) move about 0.1 Å outwards.", "These energies put the crystal 15 meV per atom above its competing phases of other formulas, which is within the functional's error, so it is taken as level with them, which narrows the chemical potentials' range or fixes them.", "With the Fermi level at the valence-band top, the formation energy is 2.12 eV at a charge of +2 and 2.93 eV at +1. By these runs those charges are never stable, and in a larger cell the defect may not keep them.", "With the Fermi level less than 0.76 eV below the conduction-band bottom its energy is below zero, so it would form until it had pushed the Fermi level back."], "on_the_method": {"known_error": "This sort of defect wasn't checked systematically, but donors' levels deeper than 0.1 eV were 0.4 eV from measured ones on average, and anion vacancies' 0.6 eV; formation energies were 0.5 eV off for Schottky and Frenkel pairs, nearly all in halides, and a like calculation of neutral oxygen vacancies was 0.8 eV off."}}, "run_times": {"this_property": ["Our DFT code, r²SCAN single point, 2 runs (9 atoms): 6 s (36 k-points) and 13 s (225 k-points) on 4 vCPUs (AMD EPYC).", "Our DFT code, r²SCAN single point with band energies, 2 runs (9 atoms, 36 k-points): 7 s (bands at 5 k-points) and 18 s (bands at 59 k-points) on 4 vCPUs (AMD EPYC).", "Our DFT code, HSE06 single point (9 atoms, 98 k-points): 47 s on 16 vCPUs (AMD EPYC).", "Our DFT code, r²SCAN single point with band energies (9 atoms, 98 k-points, bands at 4 k-points): 9 s on 4 vCPUs (AMD EPYC).", "Our DFT code, r²SCAN DFPT Γ-point phonons, permittivity and Born charges with their ground state (9 atoms, 144 k-points, further k-points of its own for the field's response): 55 s on 16 vCPUs (AMD EPYC).", "pydefect, finite-size charge corrections, 18 runs: 2 to 3 s each on 4 vCPUs (AMD EPYC), summing to 44 s.", "Its runs, timed or not, include those on the perfect crystal, and any on an element, but not those behind its hull of competing phases."]}}